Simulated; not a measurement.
{"formula": "YSeF", "space_group": "P2_1/m", "property": "point defect", "of": {"defect": "Eu on Y's site", "site": ["Y", "2e", 0.5443, 0.25, 0.3726]}, "method": {"name": "r²SCAN supercell at one k-point, searched from several starting structures in PBEsol, corrected for its size, and set against HSE06's band edges", "program": "VASP 6.6.1, with our DFT code for the band edges and the permittivity, and pydefect 0.10.1 for the correction", "known_error": "Levels of a 4f shell weren't checked against measurement, but in r²SCAN Eu's lay 1.1 and 2.9 eV nearer the valence band, in two crystals, than an empirical model of spectra puts them; formation energies were 0.5 eV off for Schottky and Frenkel pairs, nearly all in halides, and a like calculation of neutral oxygen vacancies was 0.8 eV off."}, "notes": ["Where Eu has a partly filled d or f shell, its levels are less sure, since r²SCAN misplaces such a shell. Spin–orbit coupling is left out, though it is strong in the f shell of Eu.", "The remaining notes are on the crystal's structure and ground state.", "The gap in r²SCAN is typically 20 to 30% too narrow, by our tests."], "values": {"host_band_gap_eV": 3.05, "stable_charges": [0, -1], "transition_levels": [{"charges": "0/-1", "above_valence_band_eV": 1.31, "below_conduction_band_eV": 1.74}], "formation_energy_with_fermi_level_at_valence_band_top_eV": {"+1": 0.82, "0": 0.55, "-1": 1.86}, "formation_energy_with_fermi_level_in_mid_gap_eV": 0.33, "growth_for_these_energies": {"favours_the_defect": "most", "chemical_potentials_from_elements_at_0_K_eV": {"Eu": -4.76, "Y": -5.44}, "in_equilibrium_with": ["the phases into which the crystal would decompose, in its place", "solid Y₂Se₃ from the Materials Project", "solid EuSe₂ (structure by analogy)", "solid Eu₆YSe₈ (structure by analogy)"]}, "unpaired_electrons": {"0": 6, "-1": 7}, "capture_of_a_carrier": {"charge_before": 0, "captures": "electron", "zero_phonon_line_eV": 1.74, "relaxation_energy_eV": 0.36, "mean_phonon_energy_meV": 24, "huang_rhys_factor": 15.4, "classical_barrier_to_nonradiative_capture_eV": 1.31, "emission_peak_if_radiative_eV": 1.38, "emission_width_at_300_K_eV": 0.33}}, "structure": {"cell": {"a": 9.982, "b": 4.086, "c": 13.033, "beta": 104.73}, "sites": [["Y", "2e", 0.0389, 0.25, 0.3799], ["Y", "2e", 0.377, 0.25, 0.8864], ["Y", "2e", 0.5443, 0.25, 0.3726], ["Y", "2e", 0.8831, 0.25, 0.8609], ["Se", "2e", 0.1602, 0.25, 0.9885], ["Se", "2e", 0.3289, 0.25, 0.4819], ["Se", "2e", 0.5868, 0.25, 0.7708], ["Se", "2e", 0.7579, 0.25, 0.2642], ["F", "2e", 0.0859, 0.25, 0.2062], ["F", "2e", 0.5503, 0.25, 0.0444], ["F", "2e", 0.9128, 0.25, 0.6935], ["F", "2e", 1.0189, 0.25, 0.5501]], "relaxed_in": "r²SCAN", "starting_structure": "a calculated one from the Materials Project"}, "ground_state": {"method": "r²SCAN", "program": "our DFT code", "energy_above_hull_meV_per_atom": 12, "magnetic_order": "none"}, "notes_on_the_results": {"notes": ["Charges from +2 to −2 were calculated, in a supercell of 72 atoms whose images lie 10.0 Å apart. There, at one mean-value k-point, away from Γ, VASP relaxed 19 defect structures with PBEsol, and then, with r²SCAN, the best at each charge that the defect held. A relaxation stops, often at its first step in the second functional, once it is predicted to gain under 4 meV more in the first or 8 meV in the second, and that gain is counted. One that runs out of steps may have up to 50 meV left. The size correction (after Kumagai and Oba) uses a static permittivity of 12.8 to 13.7 by axis. Of three sites it is on the one that is lowest at a charge of 0, by 0.04 and 0.08 eV in PBEsol. Its other charges were started only there, and on another site its levels may differ. Of the four sites that Y has, only three were calculated.", "Aligned by the mean electrostatic potential, HSE06's valence-band top lies 0.29 eV below r²SCAN's, and its conduction-band bottom 0.19 eV above r²SCAN's, whose gap is 2.58 eV with the supercell's settings. Unless it is said below, a deep level stays put while those edges move, so its depth changes by that edge's shift.", "No positive state was found to be stable in the gap (though the crossing (+1/0) lies only 0.28 eV inside the valence band).", "At a charge of 0, with six unpaired electrons and 95% of the atoms' spin on one Eu, it has 6 Se at 2.88 to 2.92 Å, where Y had 6 Se at 2.85 Å. At a charge of −1, with seven unpaired electrons and 98% of the atoms' spin on one Eu, it has 6 Se at 2.98 Å, where Y had 6 Se at 2.85 Å.", "These energies put the crystal 12 meV per atom above its competing phases of other formulas, which is within the functional's error, so it is taken as level with them, which narrows the chemical potentials' range or fixes them.", "At a charge of 0 the defect can capture an electron from the conduction-band bottom, which frees 1.74 eV. The atoms then move, by 2.0 amu^½ Å in mass-weighted distance, and give 0.36 eV to phonons, so the emission peaks at 1.38 eV. Of that relaxation, 0.20 eV is the correction for the cell's size, mostly for the ions' polarisation beyond it. The motion and its forces are only those within the cell. By the forces that set off that motion, the phonons' mean energy is 24 meV, and so the Huang–Rhys factor is 15. That makes the band 0.22 eV wide at half its height in the cold, and 0.33 eV at 300 K. The two states' parabolas cross 1.3 eV up, which is the classical barrier to capture without light. Any error in HSE06's gap passes into these energies. Stiff modes rule the phonons' mean energy, so the Huang–Rhys factor is a lower bound. This isn't the light of a transition within Eu's own d or f shells, which wasn't calculated. In our tests in GaN, this method's emission peaks were 0.15 to 0.9 eV too low.", "F₂ is taken as no richer than at 1000 K and 1 bar, and all else is at 0 K. With the Fermi level less than 1.19 eV below the conduction-band bottom its energy is below zero, so it would form until it had pushed the Fermi level back.", "At a charge of +1, where it isn't stable, the last carriers may be the band's own, which only so small a cell holds near the defect. Each charge's spin was set by Hund's rule. An electron that might trap itself beside it wasn't sought. Only the nearest neighbours are listed, so longer bonds may be left out. HSE06 often makes so wide a gap too narrow, by a few tenths of an eV or, in the widest, by over 2 eV, so levels may lie further from one edge or both than is given, and one just inside the true gap may be missed. The edges' error also passes into the formation energies of charged states, and of those with a shallow or localised carrier."]}, "run_times": {"this_property": ["Our DFT code, r²SCAN single point (24 atoms, 18 k-points): 19 s on 4 vCPUs (AMD EPYC).", "Our DFT code, HSE06 single point with band energies (24 atoms, 18 k-points, bands at 2 k-points): 4.5 min on 16 vCPUs (AMD EPYC).", "Our DFT code, r²SCAN single point with band energies (24 atoms, 36 k-points, bands at 4 k-points): 11 s on 16 vCPUs (AMD EPYC).", "Our DFT code, r²SCAN DFPT Γ-point phonons, permittivity and Born charges with their ground state (24 atoms, 36 k-points, further k-points of its own for the field's response): 3.0 min on 16 vCPUs (AMD EPYC).", "pydefect, finite-size charge corrections, 21 runs: 2 to 4 s each on 4 vCPUs, summing to 50 s.", "Its runs, timed or not, include those on the perfect crystal, and any on an element, but not those behind its hull of competing phases."]}}